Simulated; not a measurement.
{"subject": "A step of wet etching: the Si–Si bond of Si(GeH₃)₂(OH)–SiH₃, attacked in water by HF₂⁻, with 3 further water molecules", "context": "The cluster is a free molecule that stands for one site of SiGe, with no lattice to hold it. The etchant is met in buffered and dilute HF. Clusters and etchants are crossed systematically, so this needn't be a workable etch, and one step's rate isn't a film's etch rate.", "cluster_smiles": "O[Si:1]([GeH3])([GeH3])[SiH3:2]", "etchant_smiles": "[F-:3].F", "numbered_atoms": "1 is the centre, 2 leaves it, and 3 or an atom like it attacks. Protons on N, O, S and halogens are free to move, so the names are of the starting forms.", "total_charge": -1, "method": {"search": "A learned potential (OrbMol-v2), with a correction for the solvent that we fitted to DFT, searched at random for the complexes, intermediates and saddles, with protons passing directly or by way of the other molecules. It kept only paths on which the named etchant breaks the named bond, though a water may bind the centre too, and which leave the cluster's other bonds whole. So an attack by another of the molecules, on another bond or on a capping group may be faster. Most of that search ran on a quicker network that we taught to copy the potential, which then refined the lowest. All structures are closed shells, so no path by way of radicals, or of the solid's own electrons and holes, was searched.", "structures_and_vibrations": "B3LYP-D4 in PySCF, in a C-PCM continuum of water with SMD's radii (but at least 2 Å for metals), then converged the lowest candidates, followed each saddle downhill to both its ends by relaxations in short steps, and gave the vibrations, by differences of its forces. Its basis is def2-SVP on H to F, and def2-TZVP on heavier atoms without the main groups' f functions, with diffuse functions on N, chalcogens and halogens. Every structure, vibration and energy here is from DFT or beyond. ", "energies": "Final energies are single points by PySCF, in the def2-TZVPD basis with density fitting, in SMD's continuum of water at 25 °C, with SMD18's radii for Br and I and at least 2 Å for each metal. Elements past Kr have def2's scalar-relativistic core potentials, and there is no other relativity, no spin–orbit coupling and no counterpoise correction. The second continuum is C-PCM, with 1.2 times the van der Waals radii (1.32 Å for H, and at least 2.4 Å for metals) and no surface tensions. The values in a vacuum are on the same structures. There most ions with two or more negative charges don't bind their last electrons, which only the basis holds in. CCSD(T) is a composite estimate of its basis limit in a vacuum, with ωB97M-V's solvation energy added: Hartree–Fock in quadruple zeta, MP2's correlation extrapolated from triple and quadruple zeta (both by PySCF), and Psi4's DLPNO-CCSD(T) less its local MP2 in triple zeta, with its normal cut-offs, but for a tight one on pairs and looser ones on triples. The bases are jun-cc-pV(n+d)Z for H, B to F and Al to Cl, cc-pwCVnZ for the d block, and aug-cc-pwCVnZ less its highest diffuse shell for the heavier p block, with core potentials from Cu on. The d block's outer cores and the heavier p block's d shells are correlated, and other cores are frozen. On 14 small reactions of ours, the local approximation was 0.014 eV (0.6% of their mean size) from canonical CCSD(T) on average, and at most 0.04 eV (3%), and bound every complex a little too weakly.", "charges_and_bond_orders": "Charges, Wiberg's bond orders (both in intrinsic atomic orbitals) and frontier levels are ωB97M-V's in SMD. Atoms are numbered by their lines in that point's own structure, and angles are in degrees.", "free_energies": "A free energy adds to each method's energy the zero-point and thermal terms of a rigid rotor and harmonic oscillator, with Grimme's free-rotor entropy for soft modes, at 1 mol/L. Each state is the lowest arrangement that was found for it, with no symmetry number or entropy of conformers, so values are for one bond. Changes of conformer and of hydrogen bonds, the moves of protons away from an intermediate's centre or within the reactants' and products' complexes, and a metal's uptake of water are all taken to be fast.", "barriers_and_rates": "The barrier is the largest rise in free energy along the path, from the separate reactants, their complex, or any intermediate that is reached before that rise's top. B3LYP-D4, with estimated thermal terms, judges which minima off the path are so reached. But where such a minimum seemed deep enough to raise the barrier, and its way in lay within about 30 kJ/mol of that top, ωB97M-V at 25 °C settles it for all methods. Every method's barrier is along the path that is lowest by ωB97M-V, which needn't be its own lowest. Rates are Eyring's, with no tunnelling or recrossing. The continuum is that of pure water at 25 °C at every temperature, which is a rough stand-in for a hot or concentrated bath, and its own entropy is counted in the energy. Bringing molecules together costs a gas's entropy here, so a barrier from the separate reactants probably grows too fast with temperature, by roughly 15 kJ/mol in 100 K, and these rates give no reliable activation energy."}, "known_errors": "These calculations missed their check against measurements, in every method. On 31 measured rates of molecules in water, ωB97M-V's barriers are 13 kJ/mol (17%) off on average, which is over a hundredfold in rate. It orders 49 of 53 clearly different pairs of molecules' rates rightly, but its differences are about as far off as the measured ones are large. Against 19 etch rates of Si, Ge and their compounds, each taken as one site's barrier, it's 27 kJ/mol (30%) off, and orders only 16 of 21 clear pairs rightly, so it doesn't predict selectivities. Its 22 activation energies are 30 kJ/mol (51%) too low on average. No molecule tested an oxidation, fluoride's attack on Si, or any bond of Si or Ge but Si–O, and nothing tested HfO₂, ZrO₂, a low-k film or any III–V compound but AlN. For Si–Si and Si–H bonds, ωB97M-V's barriers are 4 kJ/mol (5%) off on average against five etch rates of silicon, in baths with no oxidant. In our own tests, three new searches in place of the one, with an earlier and less thorough way of following them up, moved 102 barriers by 4 kJ/mol (6%) on average, 13 of them by over 10, and by at most 26. Converging and vibrating the structures again in a triple-zeta basis on every atom moved 21 smaller cases' barriers by 1.2 kJ/mol (1.4%) on average, and by at most 4. The forces leave out the grid's response. Adding it, on a finer grid, moved 34 structures' free energies by 0.3 kJ/mol on average (0.4% of a typical barrier), and by at most 3.", "separate_reactants": {"about": "The zero of every level is the cluster alone at 1 mol/L, and the etchant together with its waters at 1 mol/L, each in the continuum. The etchant's waters are arranged as in a further search, for forms with fewer hydrogen bonds, whose softer vibrations lower the free energy. ", "cluster": {"centre": "Si2", "centre's_charge": 0.59, "centre's_neighbours": [{"atoms": "Si2–Si3", "group": "SiH₃, which leaves", "length_ang": 2.346, "bond_order": 0.97, "charge": 0.39}, {"atoms": "Si2–O1", "group": "OH", "length_ang": 1.681, "bond_order": 0.74, "charge": -0.9, "hydrogen_bonds_accepted": 0, "angle_from_the_leaving_atom": 105}, {"atoms": "Si2–Ge4", "group": "GeH₃", "length_ang": 2.4, "bond_order": 0.94, "charge": 0.19, "angle_from_the_leaving_atom": 110}, {"atoms": "Si2–Ge5", "group": "GeH₃", "length_ang": 2.4, "bond_order": 0.94, "charge": 0.19, "angle_from_the_leaving_atom": 110}], "highest_filled_eV": -9.068, "lowest_empty_eV": 0.81}, "etchant_with_its_waters": {"molecules": "HF₂⁻ + 3 H₂O", "highest_filled_eV": -11.33, "imaginary_modes_counted_as_real_per_cm": ["52i"]}}, "mechanism": "associative: the centre takes a new group, and the bond breaks afterwards", "lowest_path_found": [{"point": "the reactants' complex", "molecules": "Ge₂Si₂H₁₀O + HF₂⁻ + 3 H₂O", "free_energy_at_25_C_kJ_per_mol": {"ωB97M-V": 28.7, "PBE0-D3(BJ)": 23.5, "r²SCAN-D4": 19.5, "LC-ωPBE-D3(BJ)": 30.6, "ωB97M-V in C-PCM": 26.1}, "energy_without_thermal_terms_by_ωB97M-V_kJ_per_mol": -39.3, "centre": "Si2", "centre's_charge": 0.58, "centre's_neighbours": [{"atoms": "Si2–Si5", "group": "SiH₃, which leaves", "length_ang": 2.345, "bond_order": 0.98, "charge": 0.38}, {"atoms": "Si2–O1", "group": "OH", "length_ang": 1.674, "bond_order": 0.74, "charge": -0.87, "hydrogen_bonds_accepted": 2, "angle_from_the_leaving_atom": 106}, {"atoms": "Si2–Ge3", "group": "GeH₃", "length_ang": 2.398, "bond_order": 0.95, "charge": 0.2, "angle_from_the_leaving_atom": 111}, {"atoms": "Si2–Ge4", "group": "GeH₃", "length_ang": 2.399, "bond_order": 0.94, "charge": 0.2, "angle_from_the_leaving_atom": 110}], "imaginary_modes_counted_as_real_per_cm": ["4i"]}, {"point": "saddle 1", "what": "Between the two ends of its descents, Si2–F6 forms, H21 moves from O8 to F7 and H22 moves from F6 to O8.", "unstable_mode_per_cm": "112i", "that_mode_mostly_changes": ["Si2–F6"], "free_energy_at_25_C_kJ_per_mol": {"ωB97M-V": 62.5, "PBE0-D3(BJ)": 64.8, "r²SCAN-D4": 52.5, "LC-ωPBE-D3(BJ)": 72.5, "ωB97M-V in C-PCM": 53.1}, "energy_without_thermal_terms_by_ωB97M-V_kJ_per_mol": -14.1, "centre": "Si2", "centre's_charge": 0.73, "centre's_neighbours": [{"atoms": "Si2–Si5", "group": "SiH₃, which leaves", "length_ang": 2.35, "bond_order": 0.93, "charge": 0.36}, {"atoms": "Si2–O1", "group": "OH", "length_ang": 1.688, "bond_order": 0.71, "charge": -0.88, "hydrogen_bonds_accepted": 1, "angle_from_the_leaving_atom": 120}, {"atoms": "Si2–Ge3", "group": "GeH₃", "length_ang": 2.453, "bond_order": 0.84, "charge": 0.07, "angle_from_the_leaving_atom": 100}, {"atoms": "Si2–Ge4", "group": "GeH₃", "length_ang": 2.394, "bond_order": 0.93, "charge": 0.2, "angle_from_the_leaving_atom": 117}, {"atoms": "Si2–F6", "group": "F", "length_ang": 2.123, "bond_order": 0.2, "charge": -0.68, "hydrogen_bonds_accepted": 1, "angle_from_the_leaving_atom": 78}], "other_changing_bonds": [{"atoms": "F6–H22", "length_ang": 1.511, "bond_order": 0.16}, {"atoms": "F7–H21", "length_ang": 1.111, "bond_order": 0.44}, {"atoms": "O8–H21", "length_ang": 1.244, "bond_order": 0.39}]}, {"point": "intermediate 1", "what": "an adduct", "molecules": "Ge₂Si₂H₁₀OF⁻ + HF + 3 H₂O", "free_energy_at_25_C_kJ_per_mol": {"ωB97M-V": 44.4, "PBE0-D3(BJ)": 50.0, "r²SCAN-D4": 43.1, "LC-ωPBE-D3(BJ)": 51.8, "ωB97M-V in C-PCM": 35.5}, "energy_without_thermal_terms_by_ωB97M-V_kJ_per_mol": -27.6, "centre": "Si2", "centre's_charge": 0.68, "centre's_neighbours": [{"atoms": "Si2–Si5", "group": "SiH₃, which leaves", "length_ang": 2.349, "bond_order": 0.95, "charge": 0.36}, {"atoms": "Si2–O1", "group": "OH", "length_ang": 1.894, "bond_order": 0.43, "charge": -0.82, "hydrogen_bonds_accepted": 2, "angle_from_the_leaving_atom": 91}, {"atoms": "Si2–Ge3", "group": "GeH₃", "length_ang": 2.401, "bond_order": 0.93, "charge": 0.18, "angle_from_the_leaving_atom": 122}, {"atoms": "Si2–Ge4", "group": "GeH₃", "length_ang": 2.404, "bond_order": 0.94, "charge": 0.18, "angle_from_the_leaving_atom": 119}, {"atoms": "Si2–F6", "group": "F", "length_ang": 1.815, "bond_order": 0.38, "charge": -0.69, "hydrogen_bonds_accepted": 0, "angle_from_the_leaving_atom": 87}], "imaginary_modes_counted_as_real_per_cm": ["14i"]}, {"point": "saddle 2", "what": "Between the two ends of its descents, Si2–Si5 breaks.", "unstable_mode_per_cm": "127i", "that_mode_mostly_changes": ["Si2–Si5"], "free_energy_at_25_C_kJ_per_mol": {"ωB97M-V": 84.4, "PBE0-D3(BJ)": 87.1, "r²SCAN-D4": 81.7, "LC-ωPBE-D3(BJ)": 106.5, "ωB97M-V in C-PCM": 79.0}, "energy_without_thermal_terms_by_ωB97M-V_kJ_per_mol": 6.0, "centre": "Si2", "centre's_charge": 1.12, "centre's_neighbours": [{"atoms": "Si2–Si5", "group": "SiH₃, which leaves", "length_ang": 3.363, "bond_order": 0.18, "charge": -0.25}, {"atoms": "Si2–O1", "group": "OH", "length_ang": 1.66, "bond_order": 0.75, "charge": -0.89, "hydrogen_bonds_accepted": 1, "angle_from_the_leaving_atom": 89}, {"atoms": "Si2–Ge3", "group": "GeH₃", "length_ang": 2.39, "bond_order": 0.93, "charge": 0.18, "angle_from_the_leaving_atom": 75}, {"atoms": "Si2–Ge4", "group": "GeH₃", "length_ang": 2.395, "bond_order": 0.92, "charge": 0.16, "angle_from_the_leaving_atom": 74}, {"atoms": "Si2–F6", "group": "F", "length_ang": 1.669, "bond_order": 0.54, "charge": -0.62, "hydrogen_bonds_accepted": 0, "angle_from_the_leaving_atom": 171}]}, {"point": "intermediate 2", "what": "an intermediate with the bond broken and a new group on the centre", "molecules": "Ge₂SiH₇OF + SiH₃⁻ + HF + 3 H₂O", "free_energy_at_25_C_kJ_per_mol": {"ωB97M-V": 75.3, "PBE0-D3(BJ)": 80.4, "r²SCAN-D4": 72.1, "LC-ωPBE-D3(BJ)": 98.7, "ωB97M-V in C-PCM": 72.7}, "energy_without_thermal_terms_by_ωB97M-V_kJ_per_mol": 1.5, "centre": "Si2", "centre's_charge": 1.17, "centre's_neighbours": [{"atoms": "Si2–Si5", "group": "SiH₃, which leaves", "length_ang": 4.065, "bond_order": 0, "charge": -0.26}, {"atoms": "Si2–O1", "group": "OH", "length_ang": 1.645, "bond_order": 0.79, "charge": -0.89, "hydrogen_bonds_accepted": 1, "angle_from_the_leaving_atom": 71}, {"atoms": "Si2–Ge3", "group": "GeH₃", "length_ang": 2.401, "bond_order": 0.93, "charge": 0.17, "angle_from_the_leaving_atom": 78}, {"atoms": "Si2–Ge4", "group": "GeH₃", "length_ang": 2.402, "bond_order": 0.93, "charge": 0.18, "angle_from_the_leaving_atom": 77}, {"atoms": "Si2–F6", "group": "F", "length_ang": 1.648, "bond_order": 0.58, "charge": -0.6, "hydrogen_bonds_accepted": 0, "angle_from_the_leaving_atom": 175}]}, {"point": "saddle 3", "what": "Between the two ends of its descents, H24 moves from O9 to Si5.", "unstable_mode_per_cm": "107, which isn't imaginary", "that_mode_mostly_changes": ["Si5–H24"], "free_energy_at_25_C_kJ_per_mol": {"ωB97M-V": 77.5, "PBE0-D3(BJ)": 80.5, "r²SCAN-D4": 70.0, "LC-ωPBE-D3(BJ)": 96.2, "ωB97M-V in C-PCM": 72.4}, "energy_without_thermal_terms_by_ωB97M-V_kJ_per_mol": 9.0, "centre": "Si2", "centre's_charge": 1.17, "centre's_neighbours": [{"atoms": "Si2–Si5", "group": "SiH₃, which leaves", "length_ang": 4.325, "bond_order": 0, "charge": -0.2}, {"atoms": "Si2–O1", "group": "OH", "length_ang": 1.644, "bond_order": 0.8, "charge": -0.9, "hydrogen_bonds_accepted": 1, "angle_from_the_leaving_atom": 95}, {"atoms": "Si2–Ge3", "group": "GeH₃", "length_ang": 2.396, "bond_order": 0.94, "charge": 0.18, "angle_from_the_leaving_atom": 68}, {"atoms": "Si2–Ge4", "group": "GeH₃", "length_ang": 2.4, "bond_order": 0.93, "charge": 0.17, "angle_from_the_leaving_atom": 67}, {"atoms": "Si2–F6", "group": "F", "length_ang": 1.648, "bond_order": 0.58, "charge": -0.6, "hydrogen_bonds_accepted": 0, "angle_from_the_leaving_atom": 158}], "other_changing_bonds": [{"atoms": "Si5–H24", "length_ang": 2.093, "bond_order": 0.32}, {"atoms": "O9–H23", "length_ang": 1.104, "bond_order": 0.54}, {"atoms": "O9–H24", "length_ang": 1.077, "bond_order": 0.58}]}, {"point": "the products' complex", "molecules": "Ge₂SiH₇OF₂⁻ + SiH₄ + 3 H₂O", "free_energy_at_25_C_kJ_per_mol": {"ωB97M-V": -88.8, "PBE0-D3(BJ)": -53.4, "r²SCAN-D4": -75.3, "LC-ωPBE-D3(BJ)": -65.1, "ωB97M-V in C-PCM": -92.4}, "energy_without_thermal_terms_by_ωB97M-V_kJ_per_mol": -159.5, "centre": "Si2", "centre's_charge": 1.25, "centre's_neighbours": [{"atoms": "Si2–Si5", "group": "SiH₄, which leaves", "length_ang": 4.319, "bond_order": 0, "charge": 0.58}, {"atoms": "Si2–O1", "group": "OH", "length_ang": 1.7, "bond_order": 0.68, "charge": -0.87, "hydrogen_bonds_accepted": 1}, {"atoms": "Si2–Ge3", "group": "GeH₃", "length_ang": 2.402, "bond_order": 0.89, "charge": 0.14}, {"atoms": "Si2–Ge4", "group": "GeH₃", "length_ang": 2.405, "bond_order": 0.89, "charge": 0.12}, {"atoms": "Si2–F6", "group": "F", "length_ang": 1.744, "bond_order": 0.45, "charge": -0.66, "hydrogen_bonds_accepted": 0}, {"atoms": "Si2–F7", "group": "F", "length_ang": 1.796, "bond_order": 0.41, "charge": -0.63, "hydrogen_bonds_accepted": 1}]}], "barrier": {"at_25_C_kJ_per_mol": {"ωB97M-V": 84.4, "PBE0-D3(BJ)": 87.1, "r²SCAN-D4": 81.7, "LC-ωPBE-D3(BJ)": 106.5, "ωB97M-V in C-PCM": 79.0}, "range_over_the_methods_kJ_per_mol": 27.5, "that_range_as_percent_of_ωB97M-V's_barrier": 33, "by_ωB97M-V_it_runs": "from the separate reactants to saddle 2", "its_parts_by_ωB97M-V_kJ_per_mol": {"energy_in_a_vacuum": -78.5, "the_continuum": 84.5, "zero_point_energy": 11.0, "thermal_enthalpy": -7.7, "minus_T_times_entropy": 75.1}, "the_same_rise_by_the_structures'_B3LYP-D4_kJ_per_mol": 107.3}, "rates": [{"celsius": 25, "barrier_by_ωB97M-V_kJ_per_mol": 84.4, "log10_of_the_rate_per_second_with_1_mol_per_L_of_etchant": {"ωB97M-V": -2.0, "PBE0-D3(BJ)": -2.5, "r²SCAN-D4": -1.5, "LC-ωPBE-D3(BJ)": -5.9, "ωB97M-V in C-PCM": -1.0}, "log10_of_the_dilute_rate_constant_from_the_separate_reactants_by_ωB97M-V_L_per_mol_s": -2.0}, {"celsius": 80, "barrier_by_ωB97M-V_kJ_per_mol": 97.3, "log10_of_the_rate_per_second_with_1_mol_per_L_of_etchant": {"ωB97M-V": -1.5, "PBE0-D3(BJ)": -1.9, "r²SCAN-D4": -1.1, "LC-ωPBE-D3(BJ)": -4.8, "ωB97M-V in C-PCM": -0.7}}], "another_path": {"mechanism": "associative: the centre takes a new group, and the bond breaks afterwards", "points": ["the reactants' complex", "saddle 1", "intermediate 1", {"point": "saddle 4", "what": "Between the two ends of its descents, Si2–Si5 breaks, H11 moves from O1 to Si5, H21 moves from O8 to O1 and H23 moves from F7 to O8.", "unstable_mode_per_cm": "48i", "that_mode_mostly_changes": ["Si2–Si5", "Si5–H11"], "free_energy_at_25_C_kJ_per_mol": {"ωB97M-V": 86.0, "PBE0-D3(BJ)": 91.4, "r²SCAN-D4": 84.0, "LC-ωPBE-D3(BJ)": 110.3, "ωB97M-V in C-PCM": 82.0}, "energy_without_thermal_terms_by_ωB97M-V_kJ_per_mol": 16.0, "centre": "Si2", "centre's_charge": 1.15, "centre's_neighbours": [{"atoms": "Si2–Si5", "group": "SiH₃, which leaves", "length_ang": 3.623, "bond_order": 0.09, "charge": -0.28}, {"atoms": "Si2–O1", "group": "OH", "length_ang": 1.663, "bond_order": 0.72, "charge": -0.89, "hydrogen_bonds_accepted": 1, "angle_from_the_leaving_atom": 65}, {"atoms": "Si2–Ge3", "group": "GeH₃", "length_ang": 2.4, "bond_order": 0.92, "charge": 0.16, "angle_from_the_leaving_atom": 83}, {"atoms": "Si2–Ge4", "group": "GeH₃", "length_ang": 2.398, "bond_order": 0.93, "charge": 0.18, "angle_from_the_leaving_atom": 79}, {"atoms": "Si2–F6", "group": "F", "length_ang": 1.651, "bond_order": 0.59, "charge": -0.58, "hydrogen_bonds_accepted": 1, "angle_from_the_leaving_atom": 166}], "other_changing_bonds": [{"atoms": "Si5–H11", "length_ang": 2.35, "bond_order": 0.14}, {"atoms": "F7–H23", "length_ang": 1.044, "bond_order": 0.51}, {"atoms": "O8–H23", "length_ang": 1.352, "bond_order": 0.31}]}, "the products' complex"], "barrier_at_25_C_kJ_per_mol": {"ωB97M-V": 86.0, "PBE0-D3(BJ)": 91.4, "r²SCAN-D4": 84.0, "LC-ωPBE-D3(BJ)": 110.3, "ωB97M-V in C-PCM": 82.0}}, "net_reaction": {"about": "That bond's reaction with the neutral reagent, between separate molecules in the continuum with no explicit water, each at 1 mol/L but for water, which is pure. Against eight measured equilibria, ωB97M-V's net reactions are 28 kJ/mol (109%) too favourable for the four in which HF replaces a borate's OH, and 6 (47%) off on average for the rest. Against the NBS tables (Wagman et al., J. Phys. Chem. Ref. Data 11, Suppl. 2, 1982), ωB97M-V in SMD hydrates a lone HF 14 kJ/mol (43%) too weakly, and a water 4 kJ/mol (16%) too strongly, which by itself makes the side with HF too high.", "smiles": "F + O[Si]([SiH3])([GeH3])[GeH3] >> O[Si](F)([GeH3])[GeH3] + [SiH4]", "free_energy_at_25_C_kJ_per_mol": {"ωB97M-V": -136.1, "PBE0-D3(BJ)": -110.9, "r²SCAN-D4": -128.9, "LC-ωPBE-D3(BJ)": -119.7, "CCSD(T)": -128.0, "ωB97M-V in C-PCM": -136.0}, "energy_without_thermal_terms_by_ωB97M-V_kJ_per_mol": -128.7}, "starts_in_the_search": 8531, "doubts": ["Some of these results are doubtful; see the notes after them."], "series": ["Si(OH)–SiH₃, with SiH₃ or GeH₃ on the centre, in which what changes is the number of GeH₃ groups on the centre", "Si(GeH₃)₂(OH)–SiH₃ with each etchant"], "structures_ang": {"the separate cluster": ["O -1.210 1.393 1.135", "Si -0.273 0.333 0.229", "Si 0.037 1.386 -1.844", "Ge -1.386 -1.772 -0.071", "Ge 1.848 -0.059 1.283", "H -1.451 1.127 2.036", "H 0.862 0.504 -2.712", "H 0.740 2.688 -1.684", "H -1.265 1.635 -2.519", "H -1.662 -2.449 1.289", "H -2.736 -1.600 -0.801", "H -0.504 -2.723 -0.908", "H 2.630 1.258 1.482", "H 1.662 -0.716 2.669", "H 2.707 -1.005 0.417"], "the reactants' complex": ["O -0.018 -0.057 0.190", "Si 0.631 0.354 -1.297", "Ge -1.075 1.270 -2.712", "Ge 1.584 -1.573 -2.360", "Si 2.291 1.952 -0.858", "F -0.861 -0.436 4.004", "F -2.463 -1.732 3.012", "O -2.124 -1.630 0.368", "O 1.330 -1.090 2.452", "O -0.788 1.708 2.264", "H -0.823 -0.658 0.217", "H -2.217 0.251 -2.917", "H -1.686 2.550 -2.101", "H -0.498 1.627 -4.098", "H 2.685 -2.211 -1.484", "H 0.507 -2.648 -2.625", "H 2.215 -1.187 -3.715", "H 1.711 3.154 -0.200", "H 2.922 2.370 -2.138", "H 3.346 1.394 0.030", "H -1.691 -1.106 3.508", "H -2.907 -1.208 -0.019", "H -2.308 -1.679 1.339", "H 0.615 -0.892 3.093", "H 0.970 -0.745 1.609", "H -0.507 1.197 1.477", "H -0.837 1.023 2.963"], "saddle 1": ["O 0.554 0.764 0.663", "Si 0.764 -0.038 -0.807", "Ge 2.467 1.512 -1.651", "Ge 2.022 -2.073 -0.740", "Si -0.851 0.162 -2.502", "F -0.763 -1.337 -0.107", "F -2.450 -0.857 3.293", "O -2.736 -0.253 1.036", "O 0.229 -0.674 2.961", "O -1.739 2.261 0.798", "H 0.350 0.194 1.449", "H 2.001 2.994 -1.798", "H 3.765 1.606 -0.794", "H 2.973 1.133 -3.076", "H 2.087 -2.613 0.711", "H 1.388 -3.190 -1.604", "H 3.488 -1.922 -1.221", "H -2.125 0.715 -1.964", "H -1.162 -1.155 -3.127", "H -0.425 1.067 -3.611", "H -2.616 -0.569 2.233", "H -1.972 -0.715 0.553", "H -2.510 0.713 0.972", "H -0.727 -0.802 3.161", "H 0.572 -1.566 2.800", "H -0.838 1.855 0.762", "H -1.749 2.788 1.611"], "intermediate 1": ["O 0.842 -0.187 -0.159", "Si -0.748 -0.348 -1.177", "Ge 0.048 1.183 -2.846", "Ge -2.075 0.521 0.630", "Si -0.435 -2.670 -1.350", "F -2.229 -0.581 -2.199", "F 2.849 -0.928 -1.223", "O 1.322 2.299 0.950", "O 0.795 1.164 3.406", "O 0.948 -1.348 2.293", "H 1.024 0.730 0.163", "H 1.296 2.000 -2.426", "H -1.037 2.214 -3.252", "H 0.433 0.452 -4.159", "H -1.925 -0.309 1.930", "H -1.684 1.970 1.015", "H -3.590 0.554 0.308", "H -0.204 -3.069 -2.769", "H -1.667 -3.387 -0.911", "H 0.695 -3.222 -0.552", "H 1.972 -0.601 -0.756", "H 0.564 2.852 0.706", "H 1.118 1.986 1.866", "H 0.814 0.226 3.086", "H -0.132 1.327 3.635", "H 0.887 -1.001 1.364", "H 0.117 -1.827 2.431"], "saddle 2": ["O 0.614 -1.471 0.777", "Si 0.221 -0.278 1.862", "Ge 1.965 1.287 2.332", "Ge -2.064 0.431 1.736", "Si 0.085 1.931 -0.670", "F 0.165 -1.198 3.253", "F 1.030 -1.450 -3.482", "O -1.171 -0.912 -2.702", "O -1.502 -2.544 -0.615", "O 2.299 -0.693 -1.151", "H 1.244 -1.248 0.037", "H 1.434 2.734 2.306", "H 2.570 1.046 3.746", "H 3.122 1.167 1.320", "H -2.954 -0.496 2.605", "H -2.638 0.410 0.306", "H -2.216 1.862 2.293", "H -0.727 3.048 -0.037", "H -0.905 1.611 -1.796", "H 1.012 2.814 -1.503", "H -1.359 -1.511 -1.922", "H -1.123 -0.007 -2.329", "H 0.069 -1.220 -3.158", "H -2.302 -2.331 -0.110", "H -0.754 -2.223 -0.055", "H 1.932 -0.973 -2.017", "H 1.954 0.216 -1.025"], "intermediate 2": ["O -0.100 -1.513 0.198", "Si 0.005 -1.016 1.763", "Ge -1.882 0.351 2.341", "Ge 2.191 -0.225 2.364", "Si 0.505 2.176 -0.704", "F -0.205 -2.393 2.645", "F 0.483 -0.784 -3.868", "O -2.434 -1.178 -1.235", "O -1.249 0.544 -2.945", "O 1.839 -1.031 -1.522", "H 0.656 -1.355 -0.449", "H -2.885 -0.454 3.199", "H -1.430 1.574 3.162", "H -2.619 0.851 1.083", "H 2.829 -1.208 3.374", "H 2.104 1.158 3.035", "H 3.118 -0.126 1.139", "H 0.302 1.520 0.662", "H 0.821 3.576 -0.186", "H 1.964 1.728 -0.869", "H -3.021 -0.691 -0.635", "H -1.624 -1.349 -0.698", "H -0.316 -0.177 -3.467", "H -0.781 1.183 -2.305", "H -1.765 -0.065 -2.346", "H 1.412 -0.990 -2.408", "H 2.082 -0.106 -1.329"], "saddle 3": ["O 0.653 -1.356 1.171", "Si 0.688 0.152 1.822", "Ge -1.562 0.757 2.380", "Ge 2.083 1.621 0.533", "Si -1.384 2.018 -1.484", "F 1.458 0.033 3.275", "F 1.208 -1.483 -2.770", "O -1.620 -2.334 -0.014", "O -1.074 -1.035 -2.278", "O 2.472 -1.969 -0.582", "H 1.380 -1.634 0.521", "H -2.002 -0.070 3.611", "H -1.660 2.250 2.745", "H -2.528 0.454 1.222", "H 3.561 1.261 0.806", "H 1.864 3.089 0.944", "H 1.815 1.473 -0.974", "H -0.748 3.110 -2.336", "H -0.843 2.463 -0.135", "H -2.777 2.624 -1.363", "H -2.373 -1.899 0.415", "H -0.832 -2.030 0.497", "H -0.013 -1.239 -2.504", "H -1.173 0.006 -2.021", "H -1.317 -1.543 -1.445", "H 2.711 -2.908 -0.577", "H 2.013 -1.811 -1.459"], "the products' complex": ["O 1.485 -0.308 1.740", "Si 1.249 0.411 0.218", "Ge 1.811 2.728 -0.082", "Ge 0.437 -0.960 -1.583", "Si -2.277 2.292 -1.419", "F 2.878 -0.041 -0.213", "F -0.420 0.861 0.703", "O 1.787 -3.042 1.583", "O -0.979 -3.486 1.177", "O -2.289 -0.989 1.325", "H -1.642 -0.292 1.080", "H 0.767 3.736 0.459", "H 2.001 3.071 -1.582", "H 3.160 3.084 0.596", "H 0.816 -0.342 -2.954", "H -1.091 -1.195 -1.630", "H 1.101 -2.362 -1.570", "H -2.143 3.183 -0.243", "H -2.919 1.016 -1.026", "H -0.951 2.037 -2.026", "H 0.724 -0.206 2.331", "H -3.138 2.966 -2.427", "H 2.239 -3.218 0.744", "H -0.019 -3.325 1.306", "H -1.398 -2.599 1.223", "H -2.951 -0.961 0.617", "H 1.763 -2.058 1.650"], "saddle 4": ["O 1.173 -0.491 -0.328", "Si 0.355 -0.114 1.070", "Ge -1.236 1.662 0.800", "Ge 1.794 0.081 2.978", "Si 2.690 2.421 -0.047", "F -0.535 -1.487 1.291", "F -0.734 -3.617 -2.097", "O -0.112 -1.353 -2.569", "O -2.620 -0.389 -2.207", "O -2.660 -2.488 -0.396", "H 1.773 0.305 -0.499", "H -1.342 2.084 -0.680", "H -2.636 1.209 1.272", "H -0.820 2.888 1.633", "H 1.139 -0.559 4.223", "H 2.067 1.565 3.289", "H 3.140 -0.626 2.718", "H 4.036 2.498 0.664", "H 2.007 3.562 0.694", "H 3.078 3.201 -1.300", "H 0.395 -1.023 -1.784", "H -0.988 -0.885 -2.518", "H -0.430 -2.643 -2.316", "H -2.757 -1.063 -1.497", "H -2.631 0.468 -1.753", "H -2.075 -2.169 0.313", "H -2.069 -3.036 -0.951"]}, "notes_on_the_results": {"doubts": ["For saddle 3: the surface is so flat that the vibrations don't confirm it as a saddle."]}, "run_times": ["search by a learned potential (OrbMol-v2) plus a model of solvation (27 atoms): 768 s on 32 vCPUs (AMD EPYC).", "convergence of saddles, with the descents to their ends, by B3LYP-D4 in C-PCM water, in PySCF, 4 runs (27 atoms): 610 to 1,704 s each on 8 vCPUs (AMD EPYC).", "relaxation of the lowest candidates by B3LYP-D4 in C-PCM water, in PySCF, 7 runs (15 to 27 atoms): 221 to 1,052 s each on 8 vCPUs (AMD EPYC).", "vibrations by B3LYP-D4 in C-PCM water, in PySCF, 9 runs (27 atoms): 573 to 1,034 s each on 32 vCPUs (AMD EPYC, Intel Xeon).", "def2-TZVPD single points in PySCF, in four functionals in SMD water, and in ωB97M-V also in C-PCM and a vacuum, 15 runs (2 to 27 atoms): 11 to 1,681 s each on 4 vCPUs (AMD EPYC, Intel Xeon).", "search by a learned potential (OrbMol-v2) plus a model of solvation, 4 runs (12 to 15 atoms): 99 to 333 s each on 16 vCPUs (AMD EPYC).", "vibrations by B3LYP-D4 in C-PCM water, in PySCF, 2 runs (12 to 15 atoms): 107 to 179 s each on 16 vCPUs (AMD EPYC).", "relaxation of the lowest candidates by B3LYP-D4 in C-PCM water, in PySCF, 7 runs (2 to 12 atoms): 12 to 159 s each on 4 vCPUs (AMD EPYC, Intel Xeon).", "vibrations by B3LYP-D4 in C-PCM water, in PySCF, 5 runs (2 to 12 atoms): 7 to 189 s each on 4 vCPUs (AMD EPYC, Intel Xeon).", "search by a learned potential (OrbMol-v2) plus a model of solvation, 2 runs (2 to 5 atoms): 11 to 16 s each on 4 vCPUs (AMD EPYC)."]}